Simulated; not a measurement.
{"formula": "CsYGe2Cl8", "space_group": "P-1", "property": "band gap", "method": {"name": "HSE06, without phonons or spin–orbit coupling, but for the values that name the coupling", "program": "dft"}, "notes": ["Coordinates of k are in the reciprocal axes of the conventional cell."], "caution": "The crystal's structure or ground state is in some doubt; see the notes after the results.", "structure": {"cell": {"a": 5.932, "b": 7.268, "c": 8.961, "alpha": 84.02, "beta": 103.74, "gamma": 100.72}, "sites": [["Cs", "1a", 0, 0, 0], ["Y", "1b", 0, 0, 0.5], ["Ge", "2i", 0.4438, 0.6304, 0.3061], ["Cl", "2i", 0.0892, 0.7154, 0.3619], ["Cl", "2i", 0.2039, 0.2505, 0.3282], ["Cl", "2i", 0.3056, 0.628, 0.0515], ["Cl", "2i", 0.3853, 0.0213, 0.7235]], "relaxed_in": "r²SCAN+rVV10", "starting_structure": "a calculated one from the Alexandria database"}, "values": {"band_gap_eV": 4.35, "gap_type": "indirect, but nearly direct", "valence_top_at": "zone-boundary point k = (−0.5, 0.5, 0.5)", "conduction_bottom_at": "zone-boundary point k = (0.5, 0, 0)", "least_direct_gap_eV": 4.36, "least_direct_gap_at": "zone-boundary point k = (0.5, 0, 0)", "band_gap_with_spin_orbit_eV": 4.34}, "ground_state": {"method": "r²SCAN+rVV10", "program": "dft", "energy_above_hull_meV_per_atom": 65, "band_gap_eV": 3.67, "magnetic_order": "none"}, "notes_on_the_results": {"notes": ["The gap with spin–orbit coupling is HSE06's, less the 0.01 eV that the coupling takes from the gap in r²SCAN on this structure.", "The remaining notes are on the crystal's structure and ground state.", "The crystal's relaxation moved far from the starting structure."], "on_the_method": {"known_error": "In our tests on ten ionic halides to which it gave 4 to 6 eV, HSE06 was 1.1 to 2.6 eV narrower than the measured band gap."}}, "run_times": {"this_property": ["HSE06 single point with band energies (12 atoms, 18 k-points, bands at 8 k-points): 25 s on 16 vCPUs (Intel Xeon).", "r²SCAN single point (12 atoms, 30 k-points): 16 s on 4 vCPUs (Intel Xeon).", "r²SCAN single point (12 atoms, 120 k-points): 8 s on 16 vCPUs (AMD EPYC).", "r²SCAN single point with band energies (12 atoms, 30 k-points, bands at 76 k-points): 6 s on 16 vCPUs (AMD EPYC).", "r²SCAN single point with band energies (12 atoms, 30 k-points, bands at 22 k-points): 15 s on 4 vCPUs (Intel Xeon).", "r²SCAN+SOC single point with band energies (12 atoms, 30 k-points, with a search for the band edges over many further k-points): 38 s on 16 vCPUs (Intel Xeon).", "Together these used 23 vCPU-minutes.", "Of these, the runs added for a study of the band edges with spin–orbit coupling (methods run: r²SCAN, r²SCAN+SOC) used 16 vCPU-minutes.", "A calculation may also rest on runs that weren't added for it."]}}